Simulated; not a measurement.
{"formula": "Mg3Nb6O11", "space_group": "P-3m1", "property": "point defect", "of": {"defect": "N on O's site", "site": ["O", "3f", 0.5, 0, 0.5]}, "method": {"name": "r²SCAN supercell at one k-point, searched from several starting structures in PBEsol, corrected for its size, and set against HSE06's band edges", "program": "VASP 6.6.1, with our DFT code for the band edges and the permittivity, and pydefect 0.10.1 for the correction", "known_error": "Twenty-four acceptors' levels were 0.26 eV from measured ones on average, and mostly too deep; formation energies were 0.5 eV off for Schottky and Frenkel pairs, nearly all in halides, and a like calculation of neutral oxygen vacancies was 0.8 eV off."}, "notes": ["N₂ and O₂ are taken as no richer than at 1000 K and 1 bar, and all else is at 0 K.", "Only the nearest neighbours are listed, so longer bonds may be left out."], "caution": "Some of these results are doubtful; see the notes after them.", "structure": {"cell": {"a": 6.049, "c": 7.467}, "sites": [["Mg", "1a", 0, 0, 0], ["Mg", "2d", "1/3", "2/3", 0.0765], ["Nb", "6i", 0.1544, 0.8456, 0.653], ["O", "2d", "1/3", "2/3", 0.8123], ["O", "3f", 0.5, 0, 0.5], ["O", "6i", 0.1559, 0.8441, 0.1733]], "relaxed_in": "r²SCAN", "starting_structure": "a measured one from the Crystallography Open Database"}, "values": {"host_band_gap_eV": 1.23, "stable_charges": [0, -1], "further_charges_may_be_stable": true, "transition_levels": [{"charges": "0/-1", "above_valence_band_eV": null, "below_conduction_band_eV": null}], "formation_energy_with_fermi_level_at_valence_band_top_eV": {"0": null, "-1": 1.3}, "formation_energy_with_fermi_level_in_mid_gap_eV": 0.68, "growth_for_these_energies": {"favours_the_defect": "most", "chemical_potentials_from_elements_at_0_K_eV": {"N": -2.13, "O": -4.08}, "in_equilibrium_with": ["solid MgO from the Materials Project", "solid MgNb₂O₄ from our own calculations", "solid NbN from the Materials Project"]}}, "ground_state": {"method": "r²SCAN", "program": "our DFT code", "energy_above_hull_meV_per_atom": 0, "magnetic_order": "none"}, "notes_on_the_results": {"notes": ["Charges from +1 to −1 were calculated, in a supercell of 60 atoms whose images lie 9.6 Å apart. There, at one mean-value k-point, away from Γ, VASP relaxed eight defect structures with PBEsol, and then, with r²SCAN, the best at each charge that the defect held. A relaxation stops, often at its first step in the second functional, once it is predicted to gain under 4 meV more in the first or 8 meV in the second, and that gain is counted. One that runs out of steps may have up to 50 meV left. The size correction (after Kumagai and Oba) uses a static permittivity of 10.3 to 14.3 by axis. Of three sites it is on the one that is lowest at a charge of −1, by 0.92 and 1.15 eV in PBEsol. Its other charges were started only there, and on another site its levels may differ.", "Aligned by the mean electrostatic potential, HSE06's valence-band top lies 0.40 eV below r²SCAN's, and its conduction-band bottom 0.34 eV above r²SCAN's, whose gap is 0.50 eV with the supercell's settings. Unless it is said below, a deep level stays put while those edges move, so its depth changes by that edge's shift.", "The level (0/−1) isn't settled: at a charge of 0, not every starting structure settled in the search for a distortion that traps its hole. It isn't known whether the defect can turn positive.", "At a charge of −1, it has 4 Nb at 2.10 Å, where O had 4 Nb at 2.14 Å.", "These further numbers aren't settled. A state at a charge of 0 isn't counted, since a carrier might trap itself more deeply. If it is counted, then by r²SCAN's own states, at +1, 0 and −1, (0/−1) lies 0.09 eV above the valence-band top. A carrier in a wide orbital is counted from its band edge there, and moves with it from r²SCAN to HSE06. The energy of so spread a hole depends on the cell. At its one k-point, the perfect crystal's highest filled level lies 0.19 eV below the valence-band top.", "These numbers aren't settled, and are only for information. With the Fermi level at the valence-band top, the formation energy came out at 1.15 eV or less at a charge of 0. A bound isn't a run's energy, but that of the next charge with a weakly bound carrier added.", "With the Fermi level at the valence-band top, the formation energy is 1.45 eV at a charge of +1. By these runs that charge is never stable, and in a larger cell the defect may not keep it.", "The remaining notes are on the crystal's structure and ground state.", "At its size, the gap in r²SCAN is typically 20 to 40% too narrow, by our tests, and can be under half the real one."]}, "run_times": {"this_property": ["Our DFT code, r²SCAN single point (20 atoms, 36 k-points): 5 s on 4 vCPUs (Intel Xeon 6975P-C).", "Our DFT code, HSE06 single point with band energies (20 atoms, 100 k-points, bands at 2 k-points): 1.9 min on 16 vCPUs (AMD EPYC).", "Our DFT code, r²SCAN single point with band energies (20 atoms, 100 k-points, bands at 4 k-points): 6 s on 4 vCPUs (AMD EPYC).", "Our DFT code, r²SCAN DFPT Γ-point phonons, permittivity and Born charges with their ground state (20 atoms, 5×5×5 k-mesh, 5×5×5 k-mesh for the density and further k-points of its own for the field's response): 3.2 min on 4 vCPUs (Intel Xeon Platinum 8488C).", "pydefect, finite-size charge corrections, 8 runs: 2 to 3 s each on 4 vCPUs (AMD EPYC), summing to 18 s.", "Its runs, timed or not, include those on the perfect crystal, and any on an element, but not those behind its hull of competing phases."]}}